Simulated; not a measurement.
{"material": "amorphous SiO₂/largely crystalline HfO₂ with an oxide layer of 75% Lu and 25% W", "family": "dipole layers between amorphous silica and largely crystalline hafnia", "design": {"dopant": "W", "codopant": "Lu", "share": 75}, "added_cations_1e14_per_cm2": {"Lu": 5.44, "W": 1.81}, "method": "Learned potentials made this structure. NEP89 quenched the two films, and PET-MAD relaxed them, and then, with every mass set to 25 u, melted the middle of the stack at 5000 K, held it at 3200 K for 4.5 ps, cooled it to 1400 K in 9 ps and then to 100 K, and relaxed it. r²SCAN at 500 eV (PAW, Γ point, dipole correction) then relaxed it for up to 12 steps, towards 0.12 eV/Å. Atoms tagged 0 stayed where the potentials put them, and those tagged 2 moved as one body. The undoped stacks' and crystalline oxides' values were calculated beforehand in the DFT code, with the same PAW files. A threshold shift is the vacuum step of a blank, which is the same stack with a layer of HfO₂, less this stack's.", "check_against_measurements": "This method missed its check: for six elements, differences between mean shifts were 0.32 V off, where 0.25 was allowed and predicting no change gives 0.44. That supports a large change's direction, and not its size. The other quantities are unchecked. No measured shift was compared for Lu. No measured shift was compared for W.", "limits": "There is no silicon channel, gate metal or fixed charge, and the layer was put at the interface by hand. The potentials have no explicit long-range electrostatics. PET-MAD's energies favour large dipoles more than r²SCAN's do, so it probably exaggerates differences between layers. The slab's free faces can set its gap. The melt's height is fixed by an assumed volume for each oxide, which the added thickness mostly repeats.", "note": "This is one small glass. Its step scatters from glass to glass by 0.6 to 1.2 V, depending on the layer, so only the mean of many is a prediction. A state's shares are as the DFT code divides it among the atoms, and another division would give other shares.", "zero_of_the_shifts": "The blank only adds HfO₂ to HfO₂, which should shift nothing, yet its vacuum step lies 0.26 ± 0.05 V from that of the stack with no layer, for an unknown cause. So the zero of these shifts is unsure by about that much, and those from the blank were mostly more negative than the measured ones. This layer's mean shift is negative from the blank and positive from the stack with no layer, so the calculation doesn't show which way it moves a threshold.", "threshold_shift_of_all_cells_V": {"mean": -0.104, "standard_error": 0.07, "cells": 127, "mean_from_the_stack_with_no_layer": 0.164}, "r2SCAN": {"vacuum_step_hafnia_less_silica_eV": -1.452, "slab_gap_eV": 3.094, "highest_filled_state_shares": {"Si": 0.02, "O": 0.93, "Hf": 0.0, "Lu": 0.05, "W": 0.0}, "lowest_empty_state_shares": {"Si": 0.01, "O": 0.4, "Hf": 0.02, "Lu": 0.01, "W": 0.55}, "threshold_shift_V": -0.164, "largest_force_left_eV_per_angstrom": 0.059, "dopants": {"Lu": {"effective_coordination_number": 5.3, "oxygen_bond_angstrom": 2.217, "share_of_its_oxygens_on_Si": 0.3, "share_of_its_oxygens_on_Hf": 0.57}, "W": {"effective_coordination_number": 4.41, "oxygen_bond_angstrom": 1.822, "share_of_its_oxygens_on_Si": 0.22, "share_of_its_oxygens_on_Hf": 0.56}}, "Si_O_Si_bridges": 42, "oxygens_on_one_Si": 13, "O_O_bonds": 0}, "structure_from_the_learned_potentials": {"cell_angstrom": [10.5, 10.5, 29.0], "elements": "Si O Si O O O O O O Si O O O O Si Si O Si O Si O O O O Si O Si Si O O Si O O Si Si Si O O O Si O Si O O O Si Si Si Si O O O O O O O O O O O Si Si O O Si O O Si O O O O Hf O O O O O O O O O O O Hf Hf Hf O Hf O O O O O Hf Hf O O Hf O Hf O O O Hf O O O O Hf Hf O O Hf O O O O Hf Hf O O Hf Hf O O Hf O O Hf O O O Hf Hf O O O Hf O Hf O Hf O O O O O O O O Lu W O Lu O O W O O O O O Lu Lu Lu Lu", "tags": "11101010110010101110000110000110000010011010110111100110111000100001110011112122211211121222111221212222121122212221211121121112211112211221222211111111111111111111111", "positions_angstrom": [[6.06, 9.86, 10.569], [0.839, 3.8, 14.392], [2.751, 8.606, 11.814], [9.895, 1.526, 6.072], [7.886, 1.653, 11.869], [2.95, 8.216, 5.35], [3.877, 7.873, 12.725], [3.954, 6.67, 8.774], [9.933, 3.25, 12.022], [0.108, 4.325, 13.01], [7.539, 0.433, 5.303], [5.524, 9.154, 5.274], [1.437, 7.61, 11.678], [8.316, 4.594, 7.715], [7.575, 8.534, 12.703], [4.426, 3.384, 8.597], [8.846, 7.974, 16.003], [7.341, 4.538, 8.97], [1.808, 6.546, 17.762], [0.412, 2.685, 6.614], [1.203, 8.597, 7.261], [1.874, 0.763, 8.239], [1.94, 2.366, 6.198], [7.618, 6.051, 9.637], [8.858, 6.93, 10.281], [10.326, 4.081, 6.05], [7.068, 9.426, 5.745], [8.041, 10.284, 8.344], [0.317, 2.795, 8.243], [5.599, 8.532, 9.795], [1.328, 0.501, 17.137], [9.375, 7.399, 7.295], [2.1, 6.208, 6.844], [9.219, 7.242, 5.677], [4.06, 9.236, 6.004], [2.875, 1.327, 7.049], [9.421, 5.32, 13.525], [3.12, 4.274, 8.269], [8.546, 5.795, 5.352], [8.95, 2.456, 10.986], [6.413, 9.566, 12.151], [1.636, 7.568, 6.071], [8.24, 7.934, 11.384], [5.764, 4.244, 8.244], [7.99, 3.447, 10.016], [3.761, 1.745, 10.91], [8.265, 1.59, 6.18], [4.182, 8.25, 9.058], [1.02, 6.182, 11.056], [4.503, 2.993, 10.164], [7.451, 10.278, 9.834], [0.289, 7.352, 5.145], [3.415, 0.221, 6.005], [1.353, 5.06, 12.205], [3.118, 8.797, 10.174], [9.588, 9.929, 8.008], [9.915, 5.907, 10.922], [4.906, 0.527, 10.623], [8.561, 9.596, 13.566], [7.849, 1.303, 7.759], [10.303, 8.498, 8.058], [2.657, 5.803, 8.318], [1.608, 5.944, 9.554], [7.112, 9.356, 7.377], [8.732, 4.411, 6.171], [4.313, 8.902, 7.555], [8.168, 8.371, 5.143], [0.968, 1.703, 9.31], [10.076, 1.494, 10.178], [9.947, 7.943, 9.541], [4.19, 2.051, 7.695], [7.878, 3.098, 5.678], [2.325, 9.952, 19.639], [2.195, 1.825, 10.436], [1.98, 3.77, 17.125], [4.116, 0.298, 20.259], [0.643, 4.151, 23.856], [5.134, 1.297, 17.613], [4.144, 4.151, 23.856], [0.644, 9.4, 23.856], [9.396, 1.742, 21.847], [0.723, 5.493, 20.224], [10.28, 5.799, 16.062], [7.644, 9.399, 23.856], [3.63, 2.712, 17.682], [5.436, 10.218, 16.334], [5.851, 1.205, 19.567], [4.146, 9.4, 23.856], [2.352, 6.681, 19.641], [5.895, 9.717, 22.036], [5.893, 1.744, 21.847], [9.396, 9.716, 22.036], [7.66, 5.262, 20.207], [3.632, 9.76, 15.622], [8.478, 6.232, 14.954], [2.394, 8.249, 23.427], [4.141, 6.959, 23.794], [9.455, 7.075, 18.453], [9.395, 3.0, 23.429], [1.042, 8.236, 19.962], [4.145, 5.584, 22.326], [7.647, 4.15, 23.857], [7.647, 6.958, 23.797], [4.146, 1.71, 23.803], [0.452, 7.752, 16.742], [2.394, 4.469, 22.038], [5.895, 8.287, 16.126], [6.003, 9.522, 18.505], [9.395, 4.464, 22.034], [5.895, 2.999, 23.43], [9.395, 8.249, 23.427], [0.408, 0.191, 20.207], [0.645, 6.958, 23.8], [4.146, 0.338, 22.331], [2.389, 6.995, 21.843], [4.471, 3.036, 19.49], [0.645, 1.709, 23.802], [9.637, 3.633, 18.325], [7.539, 8.334, 17.707], [9.558, 8.769, 20.011], [2.396, 1.747, 21.848], [1.741, 1.304, 15.783], [5.606, 7.833, 19.874], [2.395, 3.001, 23.431], [7.658, 0.48, 20.244], [0.149, 9.678, 15.64], [5.906, 4.529, 19.285], [5.896, 4.467, 22.038], [5.896, 6.993, 21.844], [9.463, 5.286, 19.341], [4.305, 5.836, 20.125], [1.509, 9.454, 17.68], [5.176, 4.288, 17.38], [7.646, 0.334, 22.329], [0.644, 5.586, 22.327], [6.084, 3.643, 13.947], [1.888, 7.423, 15.332], [7.645, 1.708, 23.798], [0.646, 0.337, 22.33], [7.057, 2.829, 19.198], [7.647, 5.584, 22.327], [9.398, 6.992, 21.844], [5.895, 8.25, 23.426], [2.396, 9.721, 22.039], [7.615, 8.205, 20.007], [6.256, 6.672, 18.445], [7.058, 5.125, 15.823], [2.417, 1.104, 18.29], [7.617, 10.286, 16.359], [10.409, 1.215, 17.544], [4.184, 2.93, 15.602], [3.127, 0.753, 14.158], [5.372, 4.338, 15.436], [9.275, 1.48, 14.984], [3.989, 7.841, 14.788], [9.084, 9.582, 18.325], [5.504, 0.662, 14.546], [9.017, 10.262, 15.208], [3.608, 8.326, 19.524], [7.269, 7.354, 13.731], [2.46, 10.01, 12.582], [4.169, 5.626, 15.053], [3.968, 1.962, 12.499], [6.122, 1.758, 12.92], [0.088, 2.994, 16.36], [1.91, 5.31, 15.634], [9.259, 1.629, 19.401]]}, "structure_after_r2SCAN": {"cell_angstrom": [10.5, 10.5, 29.0], "elements": "Si O Si O O O O O O Si O O O O Si Si O Si O Si O O O O Si O Si Si O O Si O O Si Si Si O O O Si O Si O O O Si Si Si Si O O O O O O O O O O O Si Si O O Si O O Si O O O O Hf O O O O O O O O O O O Hf Hf Hf O Hf O O O O O Hf Hf O O Hf O Hf O O O Hf O O O O Hf Hf O O Hf O O O O Hf Hf O O Hf Hf O O Hf O O Hf O O O Hf Hf O O O Hf O Hf O Hf O O O O O O O O Lu W O Lu O O W O O O O O Lu Lu Lu Lu", "tags": "11101010110010101110000110000110000010011010110111100110111000100001110011112122211211121222111221212222121122212221211121121112211112211221222211111111111111111111111", "positions_angstrom": [[6.008, 9.836, 10.515], [0.661, 3.551, 14.212], [2.624, 8.605, 11.673], [9.895, 1.526, 6.072], [7.892, 1.588, 11.817], [2.95, 8.216, 5.35], [3.769, 7.843, 12.527], [3.954, 6.67, 8.774], [10.033, 3.134, 11.733], [-0.012, 4.174, 12.854], [7.539, 0.433, 5.303], [5.524, 9.154, 5.274], [1.32, 7.606, 11.594], [8.316, 4.594, 7.715], [7.46, 8.412, 12.588], [4.426, 3.384, 8.597], [8.647, 7.74, 15.733], [7.321, 4.506, 8.948], [1.554, 6.21, 17.451], [0.412, 2.685, 6.614], [1.203, 8.597, 7.261], [1.874, 0.763, 8.239], [1.94, 2.366, 6.198], [7.569, 6.016, 9.608], [8.821, 6.898, 10.208], [10.326, 4.081, 6.05], [7.068, 9.426, 5.745], [8.041, 10.284, 8.344], [0.317, 2.795, 8.243], [5.536, 8.502, 9.789], [1.014, 0.11, 16.813], [9.375, 7.399, 7.295], [2.1, 6.208, 6.844], [9.219, 7.242, 5.677], [4.06, 9.236, 6.004], [2.875, 1.327, 7.049], [9.156, 4.987, 13.312], [3.12, 4.274, 8.269], [8.546, 5.795, 5.352], [8.912, 2.346, 10.859], [6.337, 9.521, 12.096], [1.636, 7.568, 6.071], [8.176, 7.935, 11.256], [5.764, 4.244, 8.244], [7.941, 3.369, 9.949], [3.682, 1.747, 10.873], [8.265, 1.59, 6.18], [4.136, 8.247, 9.03], [0.951, 6.15, 11.024], [4.469, 2.98, 10.157], [7.398, 10.27, 9.809], [0.289, 7.352, 5.145], [3.415, 0.221, 6.005], [1.238, 5.066, 12.228], [3.006, 8.815, 10.05], [9.588, 9.929, 8.008], [9.855, 5.862, 10.859], [4.877, 0.528, 10.618], [8.447, 9.425, 13.482], [7.849, 1.303, 7.759], [10.303, 8.498, 8.058], [2.657, 5.803, 8.318], [1.597, 5.904, 9.549], [7.112, 9.356, 7.377], [8.732, 4.411, 6.171], [4.313, 8.902, 7.555], [8.168, 8.371, 5.143], [0.92, 1.663, 9.278], [9.994, 1.335, 10.038], [9.947, 7.916, 9.523], [4.19, 2.051, 7.695], [7.878, 3.098, 5.678], [2.023, 9.582, 19.346], [2.123, 1.846, 10.408], [1.697, 3.507, 16.968], [3.822, -0.101, 19.954], [0.326, 3.73, 23.539], [4.821, 0.973, 17.346], [3.828, 3.731, 23.539], [0.327, 8.98, 23.54], [9.079, 1.321, 21.53], [0.422, 5.097, 19.908], [10.027, 5.52, 15.801], [7.328, 8.979, 23.539], [3.285, 2.35, 17.428], [5.203, 9.929, 16.095], [5.545, 0.823, 19.277], [3.829, 8.979, 23.539], [2.057, 6.299, 19.337], [5.578, 9.296, 21.72], [5.576, 1.323, 21.53], [9.079, 9.296, 21.719], [7.35, 4.892, 19.904], [3.391, 9.533, 15.398], [8.249, 5.955, 14.724], [2.077, 7.829, 23.11], [3.824, 6.539, 23.477], [9.136, 6.705, 18.16], [9.079, 2.58, 23.112], [0.735, 7.835, 19.655], [3.828, 5.164, 22.009], [7.33, 3.73, 23.54], [7.33, 6.538, 23.48], [3.829, 1.289, 23.486], [0.203, 7.46, 16.471], [2.078, 4.048, 21.721], [5.665, 7.988, 15.843], [5.713, 9.176, 18.222], [9.079, 4.044, 21.717], [5.578, 2.579, 23.113], [9.079, 7.828, 23.111], [0.086, -0.203, 19.905], [0.328, 6.538, 23.484], [3.83, -0.083, 22.014], [2.072, 6.575, 21.526], [4.166, 2.652, 19.237], [0.329, 1.289, 23.485], [9.322, 3.275, 18.052], [7.244, 7.965, 17.419], [9.264, 8.398, 19.703], [2.08, 1.327, 21.532], [1.519, 1.097, 15.598], [5.306, 7.485, 19.58], [2.078, 2.581, 23.114], [7.356, 0.076, 19.939], [0.019, 9.505, 15.504], [5.595, 4.129, 19.038], [5.579, 4.047, 21.722], [5.579, 6.572, 21.528], [9.154, 4.934, 19.046], [3.985, 5.432, 19.825], [1.283, 9.088, 17.436], [4.932, 3.919, 17.14], [7.329, -0.086, 22.012], [0.328, 5.166, 22.01], [5.881, 3.379, 13.786], [1.625, 7.16, 15.064], [7.328, 1.288, 23.482], [0.33, -0.084, 22.013], [6.77, 2.436, 18.928], [7.33, 5.163, 22.01], [9.081, 6.572, 21.528], [5.578, 7.829, 23.11], [2.079, 9.3, 21.722], [7.318, 7.838, 19.708], [5.938, 6.346, 18.147], [6.787, 4.934, 15.624], [2.078, 0.746, 18.025], [7.363, 10.043, 16.158], [10.088, 0.846, 17.239], [3.847, 2.701, 15.347], [2.996, 0.681, 14.028], [5.119, 4.079, 15.23], [9.009, 1.297, 14.8], [3.738, 7.608, 14.569], [8.826, 9.212, 18.017], [5.313, 0.47, 14.39], [8.835, 10.087, 15.122], [3.302, 7.943, 19.228], [7.127, 7.155, 13.497], [2.323, 10.007, 12.401], [3.952, 5.396, 14.811], [3.867, 1.935, 12.448], [6.036, 1.503, 12.749], [-0.145, 2.714, 16.141], [1.727, 5.045, 15.444], [8.936, 1.251, 19.103]]}, "run_times": ["melt and quench of 2 cells with the learned potential PET-MAD, 64 runs (167 atoms): 3,317 to 6,830 s each on 4 vCPUs (AMD EPYC).", "r²SCAN relaxation, 128 runs (167 atoms): 148 to 882 s each on 16 vCPUs (AMD EPYC, Intel Xeon).", "HSE06 single point, 4 runs (167 atoms): 535 to 853 s each on 16 vCPUs (AMD EPYC, Intel Xeon)."]}